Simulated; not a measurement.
{"formula": "Cu4PtO5", "space_group": "P2/m", "property": "magnetic ground state among collinear orders", "method": {"name": "r²SCAN", "program": "dft", "known_error": "On insulators without a U in our tests, it told rightly whether a magnet has a net moment or is an antiferromagnet in 124 of 135, missed measured ordered moments by 0.4 μB on average, and gave an order to 9 of 22 that really have none. Its competing phases and elements may have used one too. Put on one zero, their energies agreed within 0.13 meV per atom in nine of ten, but about one magnetic run in fifty ended in another state."}, "notes": ["The moments are spins alone, and a site's is that within a sphere whose radius is about 0.4 of its atom's shortest bond.", "A label such as Cu1 counts that element's sites, in the structure's order.", "The values with spin–orbit coupling rest on a further run, with no atom moved and the spins started along c. All the others leave it out.", "r²SCAN binds monovalent Cu in oxides too weakly against divalent Cu and the metal, by about 0.1 eV for each Cu atom in our test against measurement. So it makes Cu₂O unstable against CuO and Cu, though the real one is stable."], "caution": "Some of these results are doubtful; see the notes after them.", "values": {"magnetic_order": "antiferromagnetic", "kind_of_order_is_decided_in_this_method": true, "net_moment_μB_per_formula_unit": 0.0, "site_moments_μB": {"Cu1": [0.54, -0.54], "Cu2": [0.6, -0.6], "Cu3": [0.51, -0.51], "Cu4": [0.58, -0.58], "Cu5": [0.59, -0.59], "O2": [0.18, -0.18, 0.01, -0.01], "O3": [0.09, -0.09]}, "with_spin_orbit": {"sizes_of_spin_moments_μB": {"Cu": 0.56, "O": {"from": 0.0, "to": 0.18}}}, "without_it_on_the_same_k_points": {"sizes_of_spin_moments_μB": {"Cu": 0.56, "O": {"from": 0.0, "to": 0.18}}}, "list_of_orders": [{"order": "the ground state's order (spins opposed in half of the Cu2–Cu5 pairs at 2.87 Å, all of the bridged Cu1–Cu4 pairs at 2.88 Å and half of the Cu2–Cu4 pairs at 3.27 Å)", "energy_meV_per_magnetic_atom": -32}, {"order": "spins opposed in half of the Cu2–Cu5 pairs at 2.87 Å, none of the bridged Cu1–Cu4 pairs at 2.88 Å and half of the Cu2–Cu4 pairs at 3.27 Å", "energy_meV_per_magnetic_atom": -29}, {"order": "spins opposed in half of the Cu2–Cu5 pairs at 2.87 Å, half of the bridged Cu1–Cu4 pairs at 2.88 Å and half of the Cu2–Cu4 pairs at 3.27 Å", "energy_meV_per_magnetic_atom": -28}, {"order": "spins opposed in all of the Cu2–Cu5 pairs at 2.87 Å, all of the bridged Cu1–Cu4 pairs at 2.88 Å and none of the Cu2–Cu4 pairs at 3.27 Å", "energy_meV_per_magnetic_atom": -23}, {"order": "parallel spins", "energy_meV_per_magnetic_atom": 0}]}, "structure": {"cell": {"a": 4.172, "b": 5.17, "c": 10.552, "beta": 100.32}, "sites": [["Cu", "1a", 0, 0, 0], ["Cu", "1e", 0.5, 0.5, 0], ["Cu", "2m", 0.2013, 0, 0.3955], ["Cu", "2m", 0.4096, 0, 0.8063], ["Cu", "2n", 0.0673, 0.5, 0.1992], ["Pt", "2n", 0.3081, 0.5, 0.6063], ["O", "2k", 0, 0.2434, 0.5], ["O", "4o", 0.2067, 0.2486, 0.9045], ["O", "4o", 0.3814, 0.249, 0.29]], "relaxed_in": "r²SCAN", "starting_structure": "a calculated one from the Materials Project"}, "ground_state": {"method": "r²SCAN", "program": "dft", "energy_above_hull_meV_per_atom": 17}, "notes_on_the_results": {"notes": ["By their coarse meshes of k-points, the list's energies can be several meV off.", "Spins are opposed in half of the Cu2–Cu5 pairs at 2.87 Å and in all of the Cu1–Cu4 pairs at 2.89 Å.", "This is the lowest state found from 18 collinear starts. The list's distances and energies, per Cu, are from rougher runs with fewer k-points, on the structure relaxed from parallel spins. With the two compared states relaxed and with the full k-points, this state lies 36 meV per Cu below parallel spins. The list leaves out further states, from −22 up. In the list, the state at 0 is a metal.", "In its magnetic order, a distortion shifts atoms by up to 0.03 Å, which is averaged out in the structure that is given.", "The ground state's band edges weren't searched for again with spin–orbit coupling, so its gap with that may be too wide.", "Without a U, the gap in r²SCAN of a compound with moments on an open d shell can be several times too narrow."]}}